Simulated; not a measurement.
{"material": "amorphous SiO₂/largely crystalline HfO₂ with an oxide layer of Eu", "family": "dipole layers between amorphous silica and largely crystalline hafnia", "design": {"dopant": "Eu", "codopant": null, "share": 50}, "added_cations_1e14_per_cm2": {"Eu": 7.26}, "method": "Learned potentials made this structure. NEP89 quenched the two films, and PET-MAD relaxed them, and then, with every mass set to 25 u, melted the middle of the stack at 5000 K, held it at 3200 K for 4.5 ps, cooled it to 1400 K in 9 ps and then to 100 K, and relaxed it. r²SCAN in VASP at 420 eV (PAW, Γ point, dipole correction) then relaxed it for up to 12 steps, towards 0.12 eV/Å. Atoms tagged 0 stayed where the potentials put them, and those tagged 2 moved as one body. A threshold shift is the vacuum step of a blank, which is the same stack with a layer of HfO₂, less this stack's. The learned potential is poor for open 4f shells, so it melted Y in place of Eu, and only the DFT relaxation tells the two apart. There Eu is trivalent, with its 4f electrons held in the core, so their levels are left out of the gap. Our DFT code has no PAW file of Eu, Gd or Yb with 4f in the core, so VASP calculated these cells. The undoped ones are our DFT code's.", "check_against_measurements": "This method missed its check: for six elements, differences between mean shifts were 0.32 V off, where 0.25 was allowed and predicting no change gives 0.44. That supports a large change's direction, and not its size. The other quantities are unchecked. No measured shift was compared for Eu.", "limits": "There is no silicon channel, gate metal or fixed charge, and the layer was put at the interface by hand. The potentials have no explicit long-range electrostatics. PET-MAD's energies favour large dipoles more than r²SCAN's do, so it probably exaggerates differences between layers. The slab's free faces can set its gap. The melt's height is fixed by an assumed volume for each oxide, which the added thickness mostly repeats.", "note": "This is one small glass. Its step scatters from glass to glass by 0.6 to 1.2 V, depending on the layer, so only the mean of many is a prediction. A state's shares are of its weight inside VASP's PAW spheres, and another division would give other shares.", "zero_of_the_shifts": "The blank only adds HfO₂ to HfO₂, which should shift nothing, yet its vacuum step lies 0.26 ± 0.05 V from that of the stack with no layer, for an unknown cause. So the zero of these shifts is unsure by about that much, and those from the blank were mostly more negative than the measured ones.", "threshold_shift_of_all_cells_V": {"mean": -0.406, "standard_error": 0.071, "cells": 128, "mean_from_the_stack_with_no_layer": -0.141}, "r2SCAN": {"vacuum_step_hafnia_less_silica_eV": 0.396, "slab_gap_eV": 3.245, "highest_filled_state_shares": {"O": 0.94, "Si": 0.0, "Hf": 0.06, "Eu": 0.0}, "lowest_empty_state_shares": {"O": 0.3, "Si": 0.11, "Hf": 0.16, "Eu": 0.43}, "threshold_shift_V": -1.403, "largest_force_left_eV_per_angstrom": 0.15, "dopants": {"Eu": {"effective_coordination_number": 5.37, "oxygen_bond_angstrom": 2.31, "share_of_its_oxygens_on_Si": 0.49, "share_of_its_oxygens_on_Hf": 0.69}}, "Si_O_Si_bridges": 38, "oxygens_on_one_Si": 21, "O_O_bonds": 0}, "structure_from_the_learned_potentials": {"cell_angstrom": [10.5, 10.5, 29.0], "elements": "O Si O Si O O O O O O Si O Si O O O O Si O Si O O O Si O O Si O O O O Si Si Si O O Si O Si O O O O O O O Si Si Si O Si O Si Si O Si O O O O Si O Si Si O O O O O O Si O O Hf O O Hf Hf Hf Hf O Hf O O Hf O Hf Hf Hf Hf O Hf O O O Hf O O Hf Hf O O O O O O O O O O O Hf Hf O O O O O Hf O Hf Hf O Hf Hf O O O Hf O O O O O O O Hf O O O O O O O O O Eu O O Eu O Eu Eu O Eu O O O Eu O O Eu Eu O", "tags": "01110011101001001010010001100110000011100011000111010000011110111111101121121222211212222111122112211222212212121121222121121112222112111112121111111111111111111111", "positions_angstrom": [[3.092, 1.121, 7.43], [1.947, 9.64, 10.508], [5.172, 5.676, 9.876], [7.185, 10.355, 10.433], [2.183, 6.984, 5.639], [3.866, 6.94, 7.68], [1.692, 1.982, 9.652], [1.648, 8.048, 10.615], [4.546, 0.516, 13.504], [9.058, 6.115, 8.348], [4.53, 9.996, 12.237], [5.565, 9.463, 7.272], [1.804, 0.98, 8.396], [0.184, 5.961, 10.42], [3.583, 2.873, 5.616], [0.832, 9.074, 6.278], [9.673, 2.029, 9.99], [8.568, 6.41, 6.838], [2.002, 9.966, 8.957], [7.041, 9.083, 7.834], [3.903, 4.361, 7.913], [0.425, 6.208, 14.18], [1.005, 6.893, 7.951], [4.42, 4.039, 6.399], [9.868, 6.897, 5.949], [4.089, 5.856, 12.466], [1.365, 1.196, 18.482], [9.535, 0.22, 5.27], [8.294, 2.97, 7.899], [0.69, 0.054, 11.121], [5.922, 10.283, 11.448], [8.001, 0.454, 5.802], [0.483, 0.132, 6.004], [3.167, 1.306, 5.825], [6.786, 10.088, 5.064], [8.024, 4.979, 6.215], [4.76, 0.214, 15.122], [6.103, 4.405, 12.219], [7.665, 3.844, 12.14], [7.524, 7.674, 7.08], [7.779, 2.079, 5.624], [0.487, 0.898, 7.451], [6.992, 9.052, 9.429], [7.72, 2.463, 12.853], [7.997, 10.326, 7.331], [5.934, 3.531, 6.606], [3.774, 6.914, 6.035], [8.242, 2.529, 9.461], [0.53, 1.698, 10.757], [4.393, 8.508, 12.826], [7.532, 3.424, 6.548], [2.655, 5.862, 9.719], [3.947, 5.738, 8.786], [5.308, 9.598, 5.675], [4.627, 8.132, 5.324], [0.841, 7.464, 6.427], [4.285, 0.281, 5.258], [7.16, 1.341, 9.727], [8.654, 10.093, 10.98], [3.26, 10.184, 11.252], [0.406, 1.97, 13.66], [4.343, 5.45, 5.571], [1.28, 6.689, 9.56], [5.389, 5.777, 11.505], [7.935, 3.856, 10.467], [3.428, 10.276, 15.913], [0.732, 2.483, 12.131], [1.693, 1.319, 14.422], [0.063, 3.216, 14.622], [1.712, 0.873, 5.193], [9.446, 6.341, 13.486], [5.561, 1.552, 15.565], [3.661, 3.071, 21.929], [9.661, 9.502, 12.582], [5.039, 3.42, 18.32], [8.861, 8.318, 23.883], [8.722, 8.185, 16.868], [10.158, 3.067, 23.512], [2.247, 8.319, 22.411], [4.91, 3.067, 23.513], [6.382, 10.067, 22.121], [6.708, 10.289, 19.434], [8.72, 9.936, 15.816], [8.91, 6.566, 21.926], [1.51, 9.842, 15.442], [8.861, 1.32, 23.883], [10.158, 6.566, 23.511], [10.159, 10.066, 23.512], [7.495, 1.317, 22.408], [1.721, 2.956, 15.993], [2.554, 6.774, 17.793], [3.732, 2.829, 19.667], [8.595, 9.517, 18.373], [8.91, 10.066, 21.926], [3.612, 8.32, 23.887], [9.104, 0.731, 17.283], [10.318, 1.626, 18.91], [3.612, 4.824, 23.888], [2.246, 4.82, 22.412], [3.138, 6.472, 19.696], [8.454, 2.106, 15.962], [0.802, 4.817, 23.934], [3.612, 1.32, 23.886], [8.861, 4.819, 23.884], [1.133, 6.569, 22.123], [2.369, 2.451, 17.98], [8.912, 3.067, 21.925], [6.055, 8.316, 23.932], [7.606, 1.338, 20.326], [6.383, 3.067, 22.123], [6.71, 4.116, 15.55], [4.909, 10.066, 23.513], [6.446, 2.806, 17.066], [7.899, 9.41, 13.419], [6.054, 1.317, 23.934], [8.353, 6.67, 14.651], [1.132, 3.067, 22.124], [1.133, 10.069, 22.124], [7.496, 4.817, 22.408], [7.034, 7.285, 17.545], [2.245, 1.318, 22.412], [1.088, 6.592, 16.411], [2.558, 8.284, 20.306], [7.495, 8.318, 22.408], [3.456, 10.048, 19.755], [2.643, 4.618, 20.177], [4.95, 9.289, 18.632], [3.661, 10.068, 21.928], [4.909, 6.566, 23.512], [6.382, 6.567, 22.121], [3.661, 6.57, 21.928], [5.753, 9.424, 15.301], [6.598, 6.836, 11.704], [0.803, 8.318, 23.936], [4.959, 6.423, 19.085], [2.242, 1.357, 20.156], [6.859, 6.605, 19.439], [7.585, 4.938, 20.263], [3.217, 3.865, 15.238], [0.803, 1.316, 23.936], [0.782, 4.556, 16.662], [6.054, 4.816, 23.934], [7.112, 8.379, 20.265], [9.667, 6.415, 17.104], [7.082, 0.992, 17.837], [0.691, 0.971, 16.739], [7.602, 0.884, 14.375], [8.067, 3.765, 17.86], [9.47, 7.456, 12.295], [8.773, 3.071, 19.779], [9.773, 0.817, 13.549], [8.608, 6.236, 10.377], [6.439, 7.838, 13.773], [4.863, 1.077, 19.839], [4.554, 7.895, 16.762], [0.328, 8.549, 16.476], [2.042, 10.214, 18.359], [1.039, 9.139, 13.567], [2.44, 7.351, 13.212], [8.759, 5.011, 12.632], [5.186, 6.631, 15.127], [4.98, 4.629, 14.403], [8.971, 4.44, 16.004], [2.537, 7.789, 15.324]]}, "structure_after_r2SCAN": {"cell_angstrom": [10.5, 10.5, 29.0], "elements": "O Si O Si O O O O O O Si O Si O O O O Si O Si O O O Si O O Si O O O O Si Si Si O O Si O Si O O O O O O O Si Si Si O Si O Si Si O Si O O O O Si O Si Si O O O O O O Si O O Hf O O Hf Hf Hf Hf O Hf O O Hf O Hf Hf Hf Hf O Hf O O O Hf O O Hf Hf O O O O O O O O O O O Hf Hf O O O O O Hf O Hf Hf O Hf Hf O O O Hf O O O O O O O Hf O O O O O O O O O Eu O O Eu O Eu Eu O Eu O O O Eu O O Eu Eu O", "tags": "01110011101001001010010001100110000011100011000111010000011110111111101121121222211212222111122112211222212212121121222121121112222112111112121111111111111111111111", "positions_angstrom": [[3.092, 1.121, 7.43], [1.93, 9.627, 10.525], [5.19, 5.652, 9.827], [7.154, 10.309, 10.442], [2.183, 6.984, 5.639], [3.866, 6.94, 7.68], [1.678, 1.967, 9.665], [1.632, 8.036, 10.591], [4.661, 0.344, 13.586], [9.058, 6.115, 8.348], [4.508, 9.903, 12.258], [5.565, 9.463, 7.272], [1.804, 0.98, 8.396], [0.174, 5.956, 10.428], [3.583, 2.873, 5.616], [0.832, 9.074, 6.278], [9.662, 1.958, 9.964], [8.568, 6.41, 6.838], [2.033, 9.975, 8.973], [7.041, 9.083, 7.834], [3.903, 4.361, 7.913], [0.328, 6.031, 14.23], [1.005, 6.893, 7.951], [4.42, 4.039, 6.399], [9.868, 6.897, 5.949], [4.018, 5.712, 12.378], [1.259, 0.909, 18.515], [9.535, 0.22, 5.27], [8.294, 2.97, 7.899], [0.649, 0.005, 11.111], [5.85, 10.233, 11.397], [8.001, 0.454, 5.802], [0.483, 0.132, 6.004], [3.167, 1.306, 5.825], [6.786, 10.088, 5.064], [8.024, 4.979, 6.215], [4.679, -0.03, 15.228], [6.056, 4.292, 12.105], [7.62, 3.76, 12.106], [7.524, 7.674, 7.08], [7.779, 2.079, 5.624], [0.487, 0.898, 7.451], [6.981, 9.014, 9.418], [7.663, 2.351, 12.756], [7.997, 10.326, 7.331], [5.934, 3.531, 6.606], [3.774, 6.914, 6.035], [8.238, 2.48, 9.451], [0.505, 1.642, 10.76], [4.313, 8.402, 12.793], [7.532, 3.424, 6.548], [2.65, 5.852, 9.708], [3.947, 5.738, 8.786], [5.308, 9.598, 5.675], [4.627, 8.132, 5.324], [0.841, 7.464, 6.427], [4.285, 0.281, 5.258], [7.151, 1.293, 9.717], [8.62, 10.004, 10.981], [3.205, 10.182, 11.33], [0.334, 1.838, 13.66], [4.343, 5.45, 5.571], [1.273, 6.68, 9.564], [5.343, 5.686, 11.466], [7.952, 3.805, 10.449], [3.261, 10.158, 15.884], [0.677, 2.411, 12.148], [1.584, 1.136, 14.42], [-0.017, 3.058, 14.64], [1.712, 0.873, 5.193], [9.37, 6.233, 13.546], [5.491, 1.268, 15.736], [3.491, 2.757, 21.922], [9.553, 9.41, 12.622], [4.887, 3.183, 18.345], [8.692, 8.003, 23.876], [8.6, 7.906, 16.782], [9.988, 2.752, 23.504], [2.077, 8.005, 22.403], [4.74, 2.753, 23.506], [6.212, 9.753, 22.114], [6.624, 9.971, 19.406], [8.638, 9.7, 15.752], [8.741, 6.252, 21.918], [1.389, 9.643, 15.488], [8.691, 1.005, 23.876], [9.988, 6.252, 23.504], [9.99, 9.752, 23.505], [7.326, 1.002, 22.4], [1.601, 2.722, 16.05], [2.461, 6.509, 17.845], [3.592, 2.545, 19.69], [8.344, 9.254, 18.285], [8.74, 9.751, 21.919], [3.443, 8.005, 23.88], [9.012, 0.443, 17.253], [10.188, 1.274, 18.901], [3.442, 4.509, 23.88], [2.076, 4.506, 22.404], [3.051, 6.182, 19.75], [8.423, 1.914, 16.046], [0.633, 4.503, 23.926], [3.442, 1.006, 23.879], [8.692, 4.504, 23.877], [0.963, 6.254, 22.115], [2.22, 2.196, 18.01], [8.742, 2.753, 21.918], [5.885, 8.002, 23.924], [7.425, 0.978, 20.385], [6.214, 2.752, 22.115], [6.602, 3.784, 15.452], [4.74, 9.752, 23.505], [6.321, 2.63, 17.11], [7.765, 9.322, 13.368], [5.884, 1.002, 23.927], [8.302, 6.613, 14.734], [0.963, 2.753, 22.117], [0.963, 9.755, 22.116], [7.327, 4.502, 22.401], [6.927, 6.973, 17.504], [2.075, 1.004, 22.405], [1.006, 6.407, 16.474], [2.454, 7.993, 20.3], [7.326, 8.003, 22.401], [3.341, 9.767, 19.768], [2.514, 4.339, 20.186], [4.874, 9.049, 18.66], [3.491, 9.754, 21.921], [4.739, 6.252, 23.504], [6.212, 6.252, 22.114], [3.492, 6.256, 21.92], [5.592, 9.132, 15.433], [6.532, 6.752, 11.706], [0.634, 8.003, 23.928], [4.866, 6.19, 19.075], [2.098, 1.053, 20.152], [6.782, 6.292, 19.421], [7.377, 4.618, 20.291], [3.138, 3.533, 15.299], [0.634, 1.002, 23.928], [0.742, 4.38, 16.666], [5.884, 4.502, 23.926], [7.009, 8.06, 20.241], [9.586, 6.215, 17.157], [7.11, 0.938, 17.972], [0.592, 0.728, 16.726], [7.466, 0.823, 14.358], [7.835, 3.736, 17.854], [9.406, 7.35, 12.363], [8.559, 2.721, 19.731], [9.672, 0.722, 13.499], [8.54, 6.227, 10.399], [6.316, 7.665, 13.825], [4.693, 0.821, 19.824], [4.511, 7.476, 16.911], [0.198, 8.338, 16.51], [1.95, 9.935, 18.335], [0.906, 8.997, 13.598], [2.34, 7.182, 13.226], [8.658, 4.92, 12.708], [5.03, 6.315, 15.077], [4.839, 4.305, 14.298], [8.866, 4.268, 16.002], [2.409, 7.605, 15.373]]}, "run_times": ["melt and quench of 2 cells with the learned potential PET-MAD, 64 runs (164 atoms): 2,331 to 5,099 s each on 4 vCPUs (AMD EPYC, Intel Xeon).", "r²SCAN relaxation in VASP, 128 runs (164 atoms): 930 to 4,250 s each on 16 vCPUs (AMD EPYC, Intel Xeon).", "HSE06 single point in VASP, 4 runs (164 atoms): 1,273 to 1,551 s each on 16 vCPUs (AMD EPYC)."]}